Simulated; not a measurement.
{"formula": "LaCrS3", "space_group": "Pnma", "property": "refractive index and optical absorption", "method": {"name": "r²SCAN by independent particles, moved to HSE06's gap, without excitons, local fields, phonons or spin–orbit coupling", "program": "dft", "known_error": "We have no test on magnets, and in our tests on 54 other crystals with direct gaps over 1.2 eV, it missed the refractive index measured below the gap by 3% on average."}, "notes": ["In a magnet one shift for all transitions is crude, and those within an ion's own shell, which colour many such crystals, are missing. r²SCAN misplaces the f levels of La, so the transitions from or to them are unreliable.", "HSE06 can open a false gap in a magnetic chalcogenide, pnictide or intermetallic compound of V, Cr, Fe, Co or Ni that is really a metal, or make a real gap far too wide: in one of our tests three times the measured one.", "The onsets share the error of HSE06's gap. In our tests on 44 magnetic insulators of 3d metals, HSE06 missed the measured gap, mostly an edge of absorption, by 0.7 eV on average, and was usually too wide.", "The remaining notes are on the crystal's structure and ground state.", "r²SCAN can choose the wrong magnetic order, or give one to a crystal that really has none."], "caution": "Some of these results are doubtful; see the notes after them.", "structure": {"cell": {"a": 7.838, "b": 3.817, "c": 13.259}, "sites": [["La", "4c", 0.0881, 0.25, 0.1705], ["Cr", "4c", 0.3454, 0.25, 0.9475], ["S", "4c", 0.198, 0.25, 0.7896], ["S", "4c", 0.3337, 0.25, 0.5043], ["S", "4c", 0.4833, 0.25, 0.1076]], "relaxed_in": "r²SCAN", "starting_structure": "a calculated one from the Materials Project"}, "values": {"refractive_index_at_long_wavelengths": 3.02, "electronic_permittivity": 9.12, "refractive_index_at_589_nm": 3.7, "refractive_index_at_589_nm_by_polarisation": {"along a": 3.74, "along b": 3.88, "along c": 3.5}, "birefringence_at_long_wavelengths": 0.192, "birefringence_at_589_nm": 0.38, "abbe_number": null, "onset_of_direct_absorption_at_1_per_μm_eV": 1.7, "onset_above_band_gap_eV": 0.64, "onset_of_direct_absorption_at_10_per_μm_eV": 2.15, "direct_absorption_at_589_nm_per_μm": 7.2, "efficiency_of_an_ideal_solar_cell_0.5_μm_thick_by_direct_absorption_percent": 17.2}, "ground_state": {"method": "r²SCAN", "program": "dft", "energy_above_hull_meV_per_atom": 0, "magnetic_order": "antiferromagnetic"}, "notes_on_the_results": {"notes": ["Every transition is moved up by 0.37 eV, which makes the least direct gap 1.06 eV, as in HSE06. That is also its band gap.", "The transition across r²SCAN's least direct gap, at Γ, is forbidden or nearly so: its Kane energy 2|p|²/m is under 0.01 eV. The first transition at that point whose mean Kane energy is 1 eV or more lies 0.62 eV higher.", "Direct absorption that is under 1 per μm, but can still matter in a thick piece, begins at the least direct gap of 1.06 eV.", "Some polarisation reaches 1 per μm at 1.67 eV, and at 1.99 eV all of them do, a spread of 0.32 eV. By axis, it is first reached at 1.91 eV along a, 1.67 eV along b and 1.99 eV along c.", "Up to 8 eV, the mean ε₂, smoothed, has a peak of 9.5 at 4.5 eV.", "Light of 589 nm lies above the direct gap, so the index there is the real part of a complex one, which we haven't tested and which can change fast with the wavelength. The mean index rises by 0.2055 from 656 to 486 nm, for an Abbe number of 13.2, which doesn't count, since the crystal absorbs at or near those wavelengths.", "Sunlight (AM1.5G) offers 45.4 mA/cm² above the band gap of 1.06 eV, of which a film 500 nm thick on a mirror, with no reflection at its front, absorbs 24.9. With only the radiative loss of a perfect absorber with that gap, a film's efficiency would be 17.2%.", "The remaining notes are on the crystal's structure and ground state.", "Without a U, the gap in r²SCAN of a compound with moments on an open d shell can be several times too narrow."]}, "run_times": {"this_property": ["HSE06 single point with band energies, 2 runs (20 atoms, 24 k-points, bands at 1 k-point, spin-polarised): 7.9 to 8.1 min each on 16 vCPUs (AMD EPYC).", "PBEsol+U single point, 6 runs (20 atoms, 8 k-points, spin-polarised): 12 to 17 s each on 4 vCPUs (AMD EPYC), summing to 88 s.", "PBEsol+U search for the lowest filling of the orbitals (20 atoms, 8 k-points, spin-polarised, light settings): 47 s on 4 vCPUs (AMD EPYC).", "r²SCAN single point with independent-particle optics, 2 runs (20 atoms, 120 k-points, spin-polarised): 83 s (1 k-point for the optics, 96 empty bands) and 33 min (145 empty bands) on 16 vCPUs (AMD EPYC).", "Together these used 14 vCPU-hours."]}}